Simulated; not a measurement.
{"formula": "Rh2Cu", "space_group": "P-3m1", "property": "magnetic ground state among collinear orders", "method": {"name": "r²SCAN", "program": "dft", "known_error": "On metals with no moment on V to Ni or in an f shell in our tests, it told rightly whether a magnet has a net moment or is an antiferromagnet in 4 of 7, gave moments to 7 of 18 that have no magnetic order, and made weak magnets' moments several times too large. Its competing phases and elements may have used any of our builds. Put on one zero, their energies agreed within 0.13 meV per atom in nine of ten, but about one magnetic run in fifty ended in another state."}, "values": {"magnetic_order": "none", "kind_of_order_is_decided_in_this_method": true, "net_moment_μB_per_formula_unit": 0.0}, "structure": {"cell": {"a": 2.664, "c": 6.412}, "sites": [["Rh", "2d", "1/3", "2/3", 0.3306], ["Cu", "1a", 0, 0, 0]], "relaxed_in": "r²SCAN", "starting_structure": "a calculated one from the Alexandria database"}, "ground_state": {"method": "r²SCAN", "program": "dft", "energy_above_hull_meV_per_atom": 48}, "notes_on_the_results": {"notes": ["No lower state came from starting with parallel or opposed spins."]}}